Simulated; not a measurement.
{"material": "RuAl on β-Ga₂O₃(001)", "family": "contacts to zinc oxide and gallium oxide", "design": {"semiconductor": "beta-Ga2O3", "face": "(001)", "contact": "RuAl"}, "name": "RuAl on β-Ga₂O₃(001)", "semiconductor": "beta-Ga2O3", "semiconductor_face": "(001)", "contact": "RuAl", "contact_structure": "CsCl type", "contact_space_group": "Pm-3m", "spin": "none, so any magnetic order is left out", "terminating_element": null, "segregated_element": null, "method": "Periodic cells of alternating semiconductor and contact, each with two interfaces and its own orientation of the contact, which takes the strain. The learned potential PET-MAD chose each cell's endings and arrangement. The DFT code then relaxed all but the semiconductor's middle in r²SCAN (PAW, 480 eV). A barrier joins r²SCAN's Fermi level to the bulk's HSE06 band edges through the electrostatic potential in that middle. It and the interface energy are means of the cell's two interfaces. The interface energy is against the bulk semiconductor and the strained contact, whose strain energy is the learned potential's, at the chemical potentials given, which are in the middle of any range that is left free, and against the pure element for any added atoms. That with no reservoir has each cell at the potentials that favour it least, of those that the two crystals allow. A relaxation has settled once its forces are under 0.12 eV/Å and the next step promises under 0.03 eV, or once they are under 0.35 eV/Å and two steps have gained under 0.03 eV.", "check_against_measurements": {"summary": "This method failed its comparison with measurements on such contacts. Against published electron barriers of 28 contacts on ZnO and β-Ga₂O₃, it was 0.57 eV off (root mean square), and 0.28 eV too low on average. The difference between two contacts was 0.75 eV off, which is worse than the 0.25 eV of predicting none, as it makes barriers vary with the metal far more than measured ones do. Compounds and interface energies are unchecked. That comparison came before the search was made to favour stoichiometric faces, and a rerun of most of its cases was still worse than predicting none. The calculated gaps of ZnO and β-Ga₂O₃ are only 2.50 and 4.19 eV, against a measured 3.35 (as quoted in Allen's thesis, University of Canterbury, 2008) and 4.88 (as quoted by Mock et al., Physical Review B 96, 245205, 2017), so hole barriers are probably too low. So these values are this method's, and aren't known to be a real contact's.", "properties": {}}, "notes": ["every interface is clean and at 0 K; the search lets the outer 3 to 4 Å of each crystal mix, which for a reactive metal can take up most or all of the contact, as that may be only 11 Å thick", "the search is short and can miss the lowest arrangement, and the barriers have no image lowering or band bending", "the k-mesh is shifted to leave out the zone's centre, so states at a band's very edge aren't sampled; a negative barrier means that the Fermi level lies in the band, and its size is rough", "in choosing the cells, any more or less O than a stoichiometric face has was priced at whichever end of the semiconductor's range of chemical potentials favours it least"], "caution": "Some of these results are doubtful; see the notes after them.", "electron_barrier_eV": -0.07, "hole_barrier_eV": 4.26, "hse06_band_gap_eV": 4.19, "interface_energy_J_per_m2": -0.18, "interface_energy_with_no_reservoir_J_per_m2": 1.09, "values_are": "means over the cells", "cells_without_a_result": 0, "barrier_standard_error_eV": 0.19, "barrier_standard_error_is": "from the 0.27 eV by which such a contact's cells usually scatter", "chemical_potentials_against_the_elements_eV": {"Ga": -2.61, "O": -1.74, "Ru": -0.71, "Al": -0.71}, "cells": [{"contact_face": "(100)", "contact_strains_percent": [2.7, 1.9], "area_angstrom2": 74.5, "formula": "Al40Ga64O96Ru32", "electron_barrier_eV": -0.18, "hole_barrier_eV": 4.36, "interface_energy_J_per_m2": 0.4, "k_mesh": [4, 2, 1], "largest_force_eV_per_angstrom": 0.072, "relaxation_settled": true, "thickest_mixed_layer_angstrom": 0.0, "contact_atoms": 72, "contact_atoms_over_3.6_angstrom_from_the_semiconductors": 40, "structure_from_the_learned_potential": {"lattice_angstrom": [[-6.077, 0.0, 0.0], [0.0, -12.256, 0.0], [1.516, -1.246, 35.685]], "species": ["Al", "Al", "Al", "Al", "Al", "Al", "Al", "Al", "Ru", "Ru", "Ru", "Ru", "Ru", "Ru", "Ru", "Ru", "Al", "Al", "Al", "Al", "Al", "Al", "Al", "Al", "O", "O", "O", "O", "Ga", "Ga", "Ga", "Ga", "O", "O", "O", "O", "Ga", "Ga", "Ga", "Ga", "O", "O", "O", "O", "O", "O", "O", "O", "Ga", "Ga", "Ga", "Ga", "O", "O", "O", "O", "Ga", "Ga", "Ga", "Ga", "O", "O", "O", "O", "O", "O", "O", "O", "Ga", "Ga", "Ga", "Ga", "O", "O", "O", "O", "Ga", "Ga", "Ga", "Ga", "O", "O", "O", "O", "O", "O", "O", "O", "Ga", "Ga", "Ga", "Ga", "O", "O", "O", "O", "Ga", "Ga", "Ga", "Ga", "O", "O", "O", "O", "O", "O", "O", "O", "Ga", "Ga", "Ga", "Ga", "O", "O", "O", "O", "Ga", "Ga", "Ga", "Ga", "O", "O", "O", "O", "O", "O", "O", "O", "Ga", "Ga", "Ga", "Ga", "O", "O", "O", "O", "Ga", "Ga", "Ga", "Ga", "O", "O", "O", "O", "O", "O", "O", "O", "Ga", "Ga", "Ga", "Ga", "O", "O", "O", "O", "Ga", "Ga", "Ga", "Ga", "O", "O", "O", "O", "O", "O", "O", "O", "Ga", "Ga", "Ga", "Ga", "O", "O", "O", "O", "Ga", "Ga", "Ga", "Ga", "O", "O", "O", "O", "Al", "Al", "Al", "Al", "Al", "Al", "Al", "Al", "Ru", "Ru", "Ru", "Ru", "Ru", "Ru", "Ru", "Ru", "Al", "Al", "Al", "Al", "Al", "Al", "Al", "Al", "Ru", "Ru", "Ru", "Ru", "Ru", "Ru", "Ru", "Ru", "Al", "Al", "Al", "Al", "Al", "Al", "Al", "Al", "Ru", "Ru", "Ru", "Ru", "Ru", "Ru", "Ru", "Ru"], "cartesian_positions_angstrom": [[-0.787, -0.84, -14.93], [-3.825, -0.84, -14.93], [-3.762, -6.968, -14.93], [-0.724, -6.968, -14.93], [-0.734, -9.88, -14.928], [-3.772, -9.88, -14.928], [-3.812, -3.754, -14.927], [-0.774, -3.754, -14.927], [-2.302, -11.479, -13.588], [-5.341, -11.479, -13.588], [-2.247, -5.351, -13.587], [-5.285, -5.351, -13.587], [-2.1, -8.442, -13.152], [-5.139, -8.442, -13.152], [-5.488, -2.312, -13.153], [-2.449, -2.312, -13.153], [-0.937, -0.626, -12.16], [-3.975, -0.626, -12.16], [-3.613, -6.755, -12.16], [-0.575, -6.754, -12.16], [-0.607, -10.155, -12.098], [-3.645, -10.155, -12.098], [-0.903, -4.026, -12.097], [-3.942, -4.026, -12.097], [-4.39, -12.182, -10.562], [-3.202, -6.054, -10.562], [-1.351, -12.181, -10.562], [-0.164, -6.052, -10.562], [-1.911, -8.59, -10.448], [-4.95, -8.59, -10.448], [-2.636, -2.46, -10.446], [-5.674, -2.459, -10.446], [-0.285, -9.882, -10.218], [-3.323, -9.882, -10.218], [-1.229, -3.753, -10.218], [-4.268, -3.752, -10.217], [-2.94, -11.761, -9.412], [-5.978, -11.76, -9.412], [-4.656, -5.633, -9.414], [-1.618, -5.633, -9.414], [-1.66, -7.596, -8.862], [-4.696, -7.596, -8.862], [-5.937, -1.469, -8.862], [-2.901, -1.469, -8.862], [-1.481, -11.614, -8.098], [-4.518, -11.615, -8.098], [-0.037, -5.486, -8.098], [-3.076, -5.487, -8.098], [-0.03, -7.448, -7.439], [-4.528, -1.321, -7.437], [-3.069, -7.448, -7.438], [-1.49, -1.321, -7.438], [-4.547, -3.228, -7.214], [-3.049, -9.355, -7.214], [-1.509, -3.228, -7.214], [-0.011, -9.355, -7.214], [-6.069, -4.156, -6.78], [-1.528, -10.283, -6.78], [-3.031, -4.156, -6.78], [-4.566, -10.283, -6.78], [-4.573, -7.093, -6.294], [-3.024, -0.965, -6.294], [-1.534, -7.093, -6.294], [0.014, -0.965, -6.294], [-4.56, -10.776, -5.04], [-3.037, -4.648, -5.04], [-1.522, -10.776, -5.04], [0.002, -4.648, -5.04], [-4.557, -7.505, -4.484], [-3.038, -1.377, -4.484], [-1.519, -7.505, -4.484], [0.0, -1.377, -4.484], [-4.557, -2.371, -4.196], [-3.038, -8.498, -4.196], [-1.519, -2.371, -4.196], [0.0, -8.498, -4.196], [-4.557, -4.28, -3.866], [-3.038, -10.408, -3.866], [-1.519, -4.28, -3.866], [0.0, -10.408, -3.866], [-4.557, -6.171, -3.178], [-3.038, -0.043, -3.178], [-1.519, -6.171, -3.178], [0.0, -0.043, -3.178], [-4.557, -10.242, -2.462], [-3.038, -4.115, -2.462], [-1.519, -10.242, -2.462], [0.0, -4.115, -2.462], [-4.557, -12.133, -1.775], [-3.038, -6.005, -1.775], [-1.519, -12.133, -1.775], [0.0, -6.005, -1.775], [-4.557, -1.787, -1.445], [-3.038, -7.915, -1.445], [-1.519, -1.787, -1.445], [0.0, -7.915, -1.445], [-4.557, -8.908, -1.156], [-3.038, -2.78, -1.156], [-1.519, -8.908, -1.156], [0.0, -2.78, -1.156], [-4.557, -5.652, -0.616], [-3.038, -11.78, -0.616], [-1.519, -5.652, -0.616], [0.0, -11.78, -0.616], [-4.557, -9.376, 0.616], [-3.038, -3.248, 0.616], [-1.519, -9.376, 0.616], [0.0, -3.248, 0.616], [-4.557, -6.119, 1.156], [-3.038, -12.247, 1.156], [-1.519, -6.119, 1.156], [0.0, -12.247, 1.156], [-4.557, -0.985, 1.445], [-3.038, -7.113, 1.445], [-1.519, -0.985, 1.445], [0.0, -7.113, 1.445], [-4.557, -2.894, 1.775], [-3.038, -9.022, 1.775], [-1.519, -2.894, 1.775], [0.0, -9.022, 1.775], [-4.557, -4.785, 2.462], [-3.038, -10.913, 2.462], [-1.519, -4.785, 2.462], [0.0, -10.913, 2.462], [-4.557, -8.857, 3.178], [-3.038, -2.729, 3.178], [-1.519, -8.857, 3.178], [0.0, -2.729, 3.178], [-4.557, -10.747, 3.866], [-3.038, -4.619, 3.866], [-1.519, -10.747, 3.866], [0.0, -4.619, 3.866], [-4.557, -0.401, 4.196], [-3.038, -6.529, 4.196], [-1.519, -0.401, 4.196], [0.0, -6.529, 4.196], [-4.557, -7.522, 4.484], [-3.038, -1.394, 4.484], [-1.519, -7.522, 4.484], [0.0, -1.394, 4.484], [-4.555, -4.25, 5.04], [-3.04, -10.379, 5.04], [-1.517, -4.251, 5.04], [-0.002, -10.379, 5.04], [-4.543, -7.935, 6.294], [-3.053, -1.807, 6.294], [-1.504, -7.935, 6.294], [-0.015, -1.807, 6.294], [-0.008, -10.872, 6.78], [-3.046, -10.871, 6.78], [-1.509, -4.742, 6.78], [-4.548, -4.742, 6.78], [-3.026, -5.671, 7.21], [-4.567, -11.8, 7.212], [-1.529, -11.8, 7.211], [-6.065, -5.671, 7.21], [-4.588, -1.451, 7.438], [-1.55, -1.451, 7.438], [-3.008, -7.578, 7.437], [-6.046, -7.578, 7.438], [-6.038, -9.542, 8.097], [-3.0, -9.541, 8.098], [-1.558, -3.412, 8.098], [-4.596, -3.412, 8.098], [-4.417, -7.429, 8.858], [-1.38, -7.429, 8.859], [-3.179, -1.302, 8.862], [-0.14, -1.302, 8.862], [-1.421, -9.394, 9.413], [-4.459, -9.393, 9.413], [-3.139, -3.266, 9.415], [-0.101, -3.266, 9.415], [-2.75, -5.148, 10.222], [-5.788, -5.148, 10.222], [-4.84, -11.272, 10.225], [-1.802, -11.272, 10.225], [-4.161, -6.441, 10.444], [-1.123, -6.442, 10.444], [-3.43, -0.312, 10.447], [-0.392, -0.312, 10.447], [-2.872, -8.962, 10.556], [-5.911, -8.962, 10.556], [-4.723, -2.843, 10.559], [-1.685, -2.844, 10.559], [-5.463, -4.879, 12.101], [-2.424, -4.879, 12.101], [-5.162, -11.007, 12.104], [-2.124, -11.007, 12.104], [-5.495, -8.279, 12.16], [-2.456, -8.279, 12.16], [-5.131, -2.151, 12.162], [-2.093, -2.151, 12.161], [-3.969, -6.593, 13.158], [-0.931, -6.593, 13.158], [-3.62, -0.465, 13.158], [-0.582, -0.465, 13.158], [-3.765, -3.551, 13.591], [-0.727, -3.551, 13.59], [-3.821, -9.679, 13.591], [-0.782, -9.679, 13.591], [-5.334, -5.151, 14.93], [-2.295, -5.151, 14.93], [-5.292, -11.279, 14.932], [-2.254, -11.279, 14.932], [-2.307, -8.063, 14.933], [-5.345, -8.063, 14.933], [-5.281, -1.936, 14.933], [-2.243, -1.936, 14.933], [-3.792, -3.545, 16.406], [-3.772, -0.479, 16.35], [-3.796, -9.672, 16.406], [-3.817, -6.607, 16.35], [-0.754, -3.545, 16.406], [-0.734, -0.479, 16.35], [-0.758, -9.672, 16.406], [-0.779, -6.607, 16.35], [-5.323, -5.075, 17.844], [-5.314, -2.013, 17.843], [-5.305, -11.203, 17.845], [-5.314, -8.14, 17.844], [-2.285, -5.075, 17.844], [-2.276, -2.013, 17.843], [-2.267, -11.203, 17.845], [-2.276, -8.14, 17.844], [-3.818, -3.544, 19.34], [-3.799, -0.481, 19.282], [-3.773, -9.672, 19.34], [-3.794, -6.608, 19.282], [-0.779, -3.544, 19.34], [-0.76, -0.481, 19.282], [-0.735, -9.672, 19.34], [-0.756, -6.608, 19.282]]}, "structure_relaxed_in_r2scan": {"lattice_angstrom": [[-6.077, 0.0, 0.0], [0.0, -12.256, 0.0], [1.52, -1.325, 35.703]], "species": ["Al", "Al", "Al", "Al", "Al", "Al", "Al", "Al", "Ru", "Ru", "Ru", "Ru", "Ru", "Ru", "Ru", "Ru", "Al", "Al", "Al", "Al", "Al", "Al", "Al", "Al", "O", "O", "O", "O", "Ga", "Ga", "Ga", "Ga", "O", "O", "O", "O", "Ga", "Ga", "Ga", "Ga", "O", "O", "O", "O", "O", "O", "O", "O", "Ga", "Ga", "Ga", "Ga", "O", "O", "O", "O", "Ga", "Ga", "Ga", "Ga", "O", "O", "O", "O", "O", "O", "O", "O", "Ga", "Ga", "Ga", "Ga", "O", "O", "O", "O", "Ga", "Ga", "Ga", "Ga", "O", "O", "O", "O", "O", "O", "O", "O", "Ga", "Ga", "Ga", "Ga", "O", "O", "O", "O", "Ga", "Ga", "Ga", "Ga", "O", "O", "O", "O", "O", "O", "O", "O", "Ga", "Ga", "Ga", "Ga", "O", "O", "O", "O", "Ga", "Ga", "Ga", "Ga", "O", "O", "O", "O", "O", "O", "O", "O", "Ga", "Ga", "Ga", "Ga", "O", "O", "O", "O", "Ga", "Ga", "Ga", "Ga", "O", "O", "O", "O", "O", "O", "O", "O", "Ga", "Ga", "Ga", "Ga", "O", "O", "O", "O", "Ga", "Ga", "Ga", "Ga", "O", "O", "O", "O", "O", "O", "O", "O", "Ga", "Ga", "Ga", "Ga", "O", "O", "O", "O", "Ga", "Ga", "Ga", "Ga", "O", "O", "O", "O", "Al", "Al", "Al", "Al", "Al", "Al", "Al", "Al", "Ru", "Ru", "Ru", "Ru", "Ru", "Ru", "Ru", "Ru", "Al", "Al", "Al", "Al", "Al", "Al", "Al", "Al", "Ru", "Ru", "Ru", "Ru", "Ru", "Ru", "Ru", "Ru", "Al", "Al", "Al", "Al", "Al", "Al", "Al", "Al", "Ru", "Ru", "Ru", "Ru", "Ru", "Ru", "Ru", "Ru"], "cartesian_positions_angstrom": [[-0.797, -0.804, -14.94], [-3.835, -0.804, -14.94], [-3.758, -6.931, -14.94], [-0.719, -6.931, -14.94], [-0.724, -9.808, -14.94], [-3.763, -9.808, -14.94], [-3.83, -3.681, -14.94], [-0.791, -3.681, -14.94], [-2.293, -11.426, -13.601], [-5.331, -11.426, -13.601], [-2.261, -5.299, -13.6], [-5.3, -5.299, -13.6], [-2.083, -8.378, -13.131], [-5.121, -8.378, -13.131], [-5.51, -2.25, -13.131], [-2.472, -2.25, -13.131], [-0.953, -0.548, -12.167], [-3.991, -0.548, -12.167], [-3.601, -6.676, -12.167], [-0.563, -6.676, -12.167], [-0.581, -10.096, -12.136], [-3.619, -10.096, -12.136], [-0.935, -3.968, -12.136], [-3.973, -3.968, -12.136], [-4.388, -12.276, -10.496], [-3.206, -6.148, -10.497], [-1.35, -12.276, -10.497], [-0.167, -6.148, -10.497], [-1.922, -8.574, -10.468], [-4.96, -8.574, -10.468], [-2.632, -2.446, -10.468], [-5.67, -2.446, -10.468], [-0.28, -9.902, -10.21], [-3.318, -9.902, -10.21], [-1.236, -3.775, -10.21], [-4.274, -3.775, -10.21], [-2.925, -11.76, -9.422], [-5.964, -11.76, -9.422], [-4.668, -5.633, -9.421], [-1.63, -5.633, -9.421], [-1.655, -7.627, -8.821], [-4.693, -7.627, -8.821], [-5.938, -1.498, -8.822], [-2.901, -1.498, -8.822], [-1.483, -11.618, -8.077], [-4.521, -11.618, -8.077], [-0.035, -5.49, -8.076], [-3.073, -5.49, -8.076], [-0.048, -7.454, -7.454], [-4.507, -1.326, -7.454], [-3.087, -7.454, -7.454], [-1.469, -1.326, -7.454], [-4.538, -3.226, -7.14], [-3.057, -9.353, -7.141], [-1.5, -3.225, -7.14], [-0.018, -9.353, -7.141], [-6.06, -4.168, -6.776], [-1.535, -10.296, -6.777], [-3.021, -4.168, -6.776], [-4.573, -10.297, -6.777], [-4.583, -7.087, -6.276], [-3.011, -0.958, -6.276], [-1.544, -7.086, -6.276], [0.026, -0.959, -6.276], [-4.56, -10.768, -5.015], [-3.035, -4.641, -5.014], [-1.522, -10.768, -5.015], [0.003, -4.641, -5.014], [-4.557, -7.505, -4.484], [-3.038, -1.377, -4.484], [-1.519, -7.505, -4.484], [0.0, -1.377, -4.484], [-4.557, -2.371, -4.196], [-3.038, -8.498, -4.196], [-1.519, -2.371, -4.196], [0.0, -8.498, -4.196], [-4.557, -4.28, -3.866], [-3.038, -10.408, -3.866], [-1.519, -4.28, -3.866], [0.0, -10.408, -3.866], [-4.557, -6.171, -3.178], [-3.038, -0.043, -3.178], [-1.519, -6.171, -3.178], [0.0, -0.043, -3.178], [-4.557, -10.242, -2.462], [-3.038, -4.115, -2.462], [-1.519, -10.242, -2.462], [0.0, -4.115, -2.462], [-4.557, -12.133, -1.775], [-3.038, -6.005, -1.775], [-1.519, -12.133, -1.775], [0.0, -6.005, -1.775], [-4.557, -1.787, -1.445], [-3.038, -7.915, -1.445], [-1.519, -1.787, -1.445], [0.0, -7.915, -1.445], [-4.557, -8.908, -1.156], [-3.038, -2.78, -1.156], [-1.519, -8.908, -1.156], [0.0, -2.78, -1.156], [-4.557, -5.652, -0.616], [-3.038, -11.78, -0.616], [-1.519, -5.652, -0.616], [0.0, -11.78, -0.616], [-4.557, -9.376, 0.616], [-3.038, -3.248, 0.616], [-1.519, -9.376, 0.616], [0.0, -3.248, 0.616], [-4.557, -6.119, 1.156], [-3.038, -12.247, 1.156], [-1.519, -6.119, 1.156], [0.0, -12.247, 1.156], [-4.557, -0.985, 1.445], [-3.038, -7.113, 1.445], [-1.519, -0.985, 1.445], [0.0, -7.113, 1.445], [-4.557, -2.894, 1.775], [-3.038, -9.022, 1.775], [-1.519, -2.894, 1.775], [0.0, -9.022, 1.775], [-4.557, -4.785, 2.462], [-3.038, -10.913, 2.462], [-1.519, -4.785, 2.462], [0.0, -10.913, 2.462], [-4.557, -8.857, 3.178], [-3.038, -2.729, 3.178], [-1.519, -8.857, 3.178], [0.0, -2.729, 3.178], [-4.557, -10.747, 3.866], [-3.038, -4.619, 3.866], [-1.519, -10.747, 3.866], [0.0, -4.619, 3.866], [-4.557, -0.401, 4.196], [-3.038, -6.529, 4.196], [-1.519, -0.401, 4.196], [0.0, -6.529, 4.196], [-4.557, -7.522, 4.484], [-3.038, -1.394, 4.484], [-1.519, -7.522, 4.484], [0.0, -1.394, 4.484], [-4.554, -4.258, 5.014], [-3.041, -10.386, 5.015], [-1.516, -4.258, 5.014], [-0.003, -10.386, 5.014], [-4.531, -7.939, 6.276], [-3.063, -1.811, 6.276], [-1.493, -7.939, 6.276], [-0.025, -1.811, 6.276], [-0.016, -10.855, 6.777], [-3.054, -10.855, 6.778], [-1.502, -4.727, 6.777], [-4.54, -4.727, 6.777], [-3.019, -5.67, 7.14], [-4.575, -11.798, 7.14], [-1.537, -11.798, 7.14], [-6.057, -5.67, 7.14], [-4.606, -1.442, 7.454], [-1.567, -1.442, 7.454], [-2.988, -7.57, 7.454], [-6.027, -7.57, 7.454], [-6.04, -9.533, 8.077], [-3.002, -9.533, 8.077], [-1.554, -3.405, 8.077], [-4.592, -3.405, 8.077], [-4.42, -7.396, 8.821], [-1.381, -7.396, 8.821], [-3.174, -1.268, 8.821], [-0.136, -1.268, 8.821], [-1.406, -9.39, 9.422], [-4.444, -9.39, 9.422], [-3.149, -3.262, 9.422], [-0.111, -3.262, 9.422], [-2.755, -5.118, 10.21], [-5.794, -5.118, 10.21], [-4.837, -11.246, 10.21], [-1.799, -11.246, 10.21], [-4.152, -6.447, 10.468], [-1.113, -6.447, 10.468], [-3.441, -0.319, 10.468], [-0.402, -0.319, 10.468], [-2.868, -8.874, 10.497], [-5.906, -8.874, 10.497], [-4.725, -2.747, 10.497], [-1.686, -2.747, 10.497], [-5.492, -4.922, 12.136], [-2.454, -4.922, 12.136], [-5.138, -11.05, 12.136], [-2.1, -11.05, 12.136], [-5.51, -8.343, 12.166], [-2.472, -8.343, 12.166], [-5.12, -2.215, 12.167], [-2.082, -2.215, 12.167], [-3.99, -6.64, 13.13], [-0.952, -6.64, 13.13], [-3.602, -0.512, 13.13], [-0.564, -0.512, 13.13], [-3.78, -3.591, 13.601], [-0.742, -3.591, 13.601], [-3.812, -9.719, 13.601], [-0.774, -9.719, 13.601], [-5.348, -5.206, 14.94], [-2.31, -5.206, 14.94], [-5.282, -11.334, 14.94], [-2.244, -11.334, 14.94], [-2.315, -8.084, 14.94], [-5.354, -8.084, 14.94], [-5.276, -1.956, 14.94], [-2.238, -1.956, 14.94], [-3.797, -3.576, 16.408], [-3.768, -0.512, 16.365], [-3.794, -9.704, 16.409], [-3.824, -6.64, 16.365], [-0.759, -3.576, 16.409], [-0.729, -0.512, 16.365], [-0.756, -9.704, 16.409], [-0.785, -6.64, 16.365], [-5.327, -5.104, 17.851], [-5.315, -2.041, 17.851], [-5.302, -11.232, 17.852], [-5.315, -8.169, 17.851], [-2.289, -5.104, 17.851], [-2.276, -2.041, 17.851], [-2.264, -11.232, 17.852], [-2.277, -8.169, 17.851], [-3.824, -3.57, 19.338], [-3.794, -0.506, 19.294], [-3.768, -9.698, 19.338], [-3.797, -6.634, 19.294], [-0.785, -3.57, 19.338], [-0.756, -0.506, 19.294], [-0.729, -9.698, 19.338], [-0.759, -6.634, 19.294]]}}, {"contact_face": "(100)", "contact_strains_percent": [6.0, -1.2], "area_angstrom2": 74.5, "formula": "Al40Ga64O103Ru32", "electron_barrier_eV": 0.04, "hole_barrier_eV": 4.15, "interface_energy_J_per_m2": -0.75, "rough_electron_barriers_at_the_semiconductors_upper_and_lower_faces_from_the_field_in_its_middle_eV": [-0.04, 0.11], "k_mesh": [4, 2, 1], "largest_force_eV_per_angstrom": 0.164, "relaxation_settled": true, "thickest_mixed_layer_angstrom": 0.0, "contact_atoms": 72, "contact_atoms_over_3.6_angstrom_from_the_semiconductors": 40, "structure_from_the_learned_potential": {"lattice_angstrom": [[-1.519, 6.128, 0.0], [-12.153, 0.0, 0.0], [2.661, 1.232, 36.701]], "species": ["Al", "Al", "Al", "Al", "Al", "Al", "Al", "Al", "Ru", "Ru", "Ru", "Ru", "Ru", "Ru", "Ru", "Ru", "Al", "Al", "Al", "Al", "Al", "Al", "Al", "Al", "O", "O", "O", "O", "O", "O", "O", "O", "O", "Ga", "Ga", "O", "Ga", "Ga", "O", "O", "Ga", "Ga", "Ga", "Ga", "O", "O", "O", "O", "O", "O", "O", "O", "Ga", "Ga", "Ga", "Ga", "O", "O", "O", "O", "Ga", "Ga", "Ga", "Ga", "O", "O", "O", "O", "O", "O", "O", "O", "Ga", "Ga", "Ga", "Ga", "O", "O", "O", "O", "Ga", "Ga", "Ga", "Ga", "O", "O", "O", "O", "O", "O", "O", "O", "Ga", "Ga", "Ga", "Ga", "O", "O", "O", "O", "Ga", "Ga", "Ga", "Ga", "O", "O", "O", "O", "O", "O", "O", "O", "Ga", "Ga", "Ga", "Ga", "O", "O", "O", "O", "Ga", "Ga", "Ga", "Ga", "O", "O", "O", "O", "O", "O", "O", "O", "Ga", "Ga", "Ga", "Ga", "O", "O", "O", "O", "Ga", "Ga", "Ga", "Ga", "O", "O", "O", "O", "O", "O", "O", "O", "Ga", "Ga", "Ga", "Ga", "O", "O", "O", "O", "Ga", "Ga", "Ga", "Ga", "O", "O", "O", "O", "O", "O", "O", "O", "Ga", "Ga", "Ga", "Ga", "O", "Ga", "O", "Ga", "Ga", "O", "O", "Ga", "O", "O", "O", "O", "O", "O", "O", "Al", "Al", "Al", "Al", "Al", "Al", "Al", "Al", "Ru", "Ru", "Ru", "Ru", "Ru", "Ru", "Ru", "Ru", "Al", "Al", "Al", "Al", "Al", "Al", "Al", "Al", "Ru", "Ru", "Ru", "Ru", "Ru", "Ru", "Ru", "Ru", "Al", "Al", "Al", "Al", "Al", "Al", "Al", "Al", "Ru", "Ru", "Ru", "Ru", "Ru", "Ru", "Ru", "Ru"], "cartesian_positions_angstrom": [[-7.892, 0.014, -15.557], [-5.017, 0.821, -15.533], [-11.507, 2.388, -15.527], [-8.662, 3.113, -15.538], [-5.776, 3.82, -15.528], [-2.174, 1.612, -15.502], [-12.25, 5.338, -15.515], [-2.916, 4.561, -15.483], [-4.739, 5.747, -14.128], [-7.612, 5.046, -14.089], [-0.349, 0.396, -14.088], [-9.657, 1.157, -14.079], [-6.802, 1.899, -14.059], [-10.487, 4.335, -13.993], [-3.955, 2.648, -13.94], [-1.169, 3.456, -13.891], [-11.429, 2.282, -12.805], [-8.691, 3.086, -12.765], [-5.879, 3.86, -12.724], [-2.1, 1.342, -12.656], [-4.927, 0.677, -12.621], [-7.839, 0.125, -12.607], [-12.365, 5.552, -12.458], [-3.079, 4.914, -12.362], [-10.303, 3.396, -11.818], [-1.5, 4.257, -11.714], [-7.399, 3.728, -11.662], [-4.45, 3.942, -11.62], [-1.676, 0.229, -11.024], [-4.664, 0.264, -10.846], [-7.657, 0.064, -10.796], [-10.631, 0.038, -10.743], [-12.119, 2.296, -10.124], [-1.455, 3.361, -10.088], [-10.55, 3.268, -9.986], [-2.941, 2.301, -9.969], [-4.498, 3.232, -9.924], [-7.535, 3.26, -9.895], [-9.051, 2.266, -9.763], [-6.029, 2.275, -9.771], [-3.1, 0.397, -9.64], [-6.125, 0.374, -9.593], [-12.154, 0.417, -9.576], [-9.123, 0.366, -9.564], [-1.547, 4.698, -8.849], [-4.553, 4.71, -8.842], [-10.641, 4.661, -8.825], [-7.587, 4.706, -8.798], [-1.497, 0.622, -8.234], [-4.527, 0.611, -8.162], [-10.648, 0.613, -8.157], [-7.599, 0.586, -8.135], [-3.041, 4.876, -7.412], [-12.161, 4.868, -7.394], [-6.068, 4.894, -7.375], [-9.107, 4.874, -7.36], [-12.156, 2.926, -7.246], [-3.052, 2.936, -7.211], [-6.08, 2.956, -7.134], [-9.11, 2.949, -7.127], [-1.528, 1.938, -6.85], [-4.563, 1.934, -6.813], [-10.636, 1.945, -6.812], [-7.592, 1.932, -6.803], [-1.525, 5.21, -6.277], [-10.647, 5.217, -6.269], [-7.587, 5.248, -6.254], [-4.539, 5.239, -6.268], [-10.641, 1.488, -5.055], [-7.598, 1.474, -5.046], [-4.555, 1.486, -5.053], [-1.518, 1.503, -5.079], [-1.519, 4.751, -4.484], [-10.634, 4.751, -4.484], [-7.596, 4.751, -4.484], [-4.557, 4.751, -4.484], [-12.153, 3.757, -4.196], [-9.115, 3.757, -4.196], [-6.076, 3.757, -4.196], [-3.038, 3.757, -4.196], [-12.153, 1.848, -3.866], [-9.115, 1.848, -3.866], [-6.076, 1.848, -3.866], [-3.038, 1.848, -3.866], [-1.519, 6.085, -3.178], [-10.634, 6.085, -3.178], [-7.596, 6.085, -3.178], [-4.557, 6.085, -3.178], [-10.634, 2.013, -2.462], [-7.596, 2.013, -2.462], [-4.557, 2.013, -2.462], [-1.519, 2.013, -2.462], [-10.634, 0.123, -1.775], [-7.596, 0.123, -1.775], [-4.557, 0.123, -1.775], [-1.519, 0.123, -1.775], [-12.153, 4.341, -1.445], [-9.115, 4.341, -1.445], [-6.076, 4.341, -1.445], [-3.038, 4.341, -1.445], [-10.634, 3.348, -1.156], [-7.596, 3.348, -1.156], [-4.557, 3.348, -1.156], [-1.519, 3.348, -1.156], [-12.153, 0.476, -0.616], [-9.115, 0.476, -0.616], [-6.076, 0.476, -0.616], [-3.038, 0.476, -0.616], [-10.634, 2.88, 0.616], [-7.596, 2.88, 0.616], [-4.557, 2.88, 0.616], [-1.519, 2.88, 0.616], [-12.153, 0.008, 1.156], [-9.115, 0.008, 1.156], [-6.076, 0.008, 1.156], [-3.038, 0.008, 1.156], [-12.153, 5.143, 1.445], [-9.115, 5.143, 1.445], [-6.076, 5.143, 1.445], [-3.038, 5.143, 1.445], [-12.153, 3.233, 1.775], [-9.115, 3.233, 1.775], [-6.076, 3.233, 1.775], [-3.038, 3.233, 1.775], [-12.153, 1.343, 2.462], [-9.115, 1.343, 2.462], [-6.076, 1.343, 2.462], [-3.038, 1.343, 2.462], [-10.634, 3.399, 3.178], [-7.596, 3.399, 3.178], [-4.557, 3.399, 3.178], [-1.519, 3.399, 3.178], [-10.634, 1.509, 3.866], [-7.596, 1.509, 3.866], [-4.557, 1.509, 3.866], [-1.519, 1.509, 3.866], [-12.153, 5.727, 4.196], [-9.115, 5.727, 4.196], [-6.076, 5.727, 4.196], [-3.038, 5.727, 4.196], [-10.634, 4.734, 4.484], [-7.596, 4.734, 4.484], [-4.557, 4.734, 4.484], [-1.519, 4.734, 4.484], [-12.154, 1.892, 5.032], [-9.106, 1.886, 5.04], [-6.074, 1.836, 5.086], [-3.044, 1.862, 5.072], [-10.608, 4.244, 6.255], [-7.575, 4.339, 6.307], [-4.582, 4.29, 6.285], [-1.55, 4.226, 6.253], [-9.115, 1.419, 6.786], [-12.147, 1.428, 6.779], [-3.032, 1.433, 6.838], [-6.076, 1.385, 6.855], [-10.636, 0.398, 7.076], [-1.505, 0.433, 7.167], [-7.617, 0.432, 7.245], [-4.534, 0.462, 7.322], [-12.158, 4.596, 7.329], [-3.057, 4.627, 7.387], [-9.093, 4.631, 7.427], [-6.083, 4.65, 7.47], [-12.18, 2.752, 8.114], [-9.064, 2.737, 8.13], [-6.076, 2.73, 8.183], [-3.1, 2.748, 8.226], [-10.646, 4.773, 8.748], [-1.534, 4.795, 8.774], [-4.548, 4.824, 8.836], [-7.585, 4.844, 8.975], [-10.594, 2.966, 9.514], [-7.549, 2.908, 9.557], [-4.565, 2.941, 9.567], [-1.465, 3.001, 9.585], [-10.661, 1.072, 9.677], [-0.089, 0.183, 9.807], [-1.662, 1.099, 9.856], [-9.153, 0.08, 9.849], [-3.184, 0.085, 10.026], [-7.591, 0.982, 10.186], [-4.69, 1.091, 10.439], [-7.739, 5.802, 10.641], [-9.082, 3.286, 10.679], [-6.032, 3.326, 10.717], [-12.052, 3.11, 10.752], [-2.86, 3.203, 10.96], [-1.648, 5.659, 11.51], [-10.924, 5.726, 11.611], [-4.531, 5.325, 11.64], [-2.972, 4.698, 12.277], [-5.88, 4.172, 12.319], [-5.106, 1.398, 12.437], [-8.876, 3.445, 12.455], [-11.774, 2.832, 12.528], [-8.149, 0.598, 12.524], [-2.404, 2.182, 12.579], [-12.423, 5.848, 12.641], [-7.745, 5.482, 13.405], [-3.357, 0.117, 13.756], [-7.011, 2.403, 13.817], [-0.596, 0.914, 13.877], [-10.61, 4.682, 13.895], [-9.91, 1.685, 13.933], [-4.188, 3.165, 13.977], [-1.317, 3.932, 14.029], [-6.022, 4.393, 15.26], [-5.213, 1.173, 15.276], [-8.79, 3.593, 15.314], [-8.03, 0.484, 15.312], [-3.155, 5.138, 15.359], [-2.382, 1.967, 15.397], [-12.429, 5.877, 15.406], [-11.669, 2.782, 15.411], [-1.35, 3.94, 16.852], [-0.557, 0.882, 16.828], [-3.432, 0.109, 16.78], [-7.783, 5.474, 16.727], [-10.62, 4.701, 16.799], [-4.194, 3.184, 16.812], [-7.0, 2.414, 16.763], [-9.838, 1.646, 16.819], [-11.663, 2.803, 18.275], [-12.416, 5.84, 18.276], [-3.142, 5.098, 18.274], [-5.993, 4.345, 18.25], [-8.819, 3.576, 18.25], [-2.38, 2.016, 18.275], [-5.224, 1.251, 18.248], [-8.055, 0.481, 18.252], [-1.327, 3.928, 19.752], [-0.539, 0.871, 19.726], [-3.402, 0.119, 19.722], [-7.786, 5.49, 19.714], [-10.631, 4.698, 19.75], [-4.195, 3.175, 19.723], [-7.043, 2.42, 19.71], [-9.866, 1.634, 19.73]]}, "structure_relaxed_in_r2scan": {"lattice_angstrom": [[-1.519, 6.128, 0.0], [-12.153, 0.0, 0.0], [2.591, 1.096, 36.712]], "species": ["Al", "Al", "Al", "Al", "Al", "Al", "Al", "Al", "Ru", "Ru", "Ru", "Ru", "Ru", "Ru", "Ru", "Ru", "Al", "Al", "Al", "Al", "Al", "Al", "Al", "Al", "O", "O", "O", "O", "O", "O", "O", "O", "O", "Ga", "Ga", "O", "Ga", "Ga", "O", "O", "Ga", "Ga", "Ga", "Ga", "O", "O", "O", "O", "O", "O", "O", "O", "Ga", "Ga", "Ga", "Ga", "O", "O", "O", "O", "Ga", "Ga", "Ga", "Ga", "O", "O", "O", "O", "O", "O", "O", "O", "Ga", "Ga", "Ga", "Ga", "O", "O", "O", "O", "Ga", "Ga", "Ga", "Ga", "O", "O", "O", "O", "O", "O", "O", "O", "Ga", "Ga", "Ga", "Ga", "O", "O", "O", "O", "Ga", "Ga", "Ga", "Ga", "O", "O", "O", "O", "O", "O", "O", "O", "Ga", "Ga", "Ga", "Ga", "O", "O", "O", "O", "Ga", "Ga", "Ga", "Ga", "O", "O", "O", "O", "O", "O", "O", "O", "Ga", "Ga", "Ga", "Ga", "O", "O", "O", "O", "Ga", "Ga", "Ga", "Ga", "O", "O", "O", "O", "O", "O", "O", "O", "Ga", "Ga", "Ga", "Ga", "O", "O", "O", "O", "Ga", "Ga", "Ga", "Ga", "O", "O", "O", "O", "O", "O", "O", "O", "Ga", "Ga", "Ga", "Ga", "O", "Ga", "O", "Ga", "Ga", "O", "O", "Ga", "O", "O", "O", "O", "O", "O", "O", "Al", "Al", "Al", "Al", "Al", "Al", "Al", "Al", "Ru", "Ru", "Ru", "Ru", "Ru", "Ru", "Ru", "Ru", "Al", "Al", "Al", "Al", "Al", "Al", "Al", "Al", "Ru", "Ru", "Ru", "Ru", "Ru", "Ru", "Ru", "Ru", "Al", "Al", "Al", "Al", "Al", "Al", "Al", "Al", "Ru", "Ru", "Ru", "Ru", "Ru", "Ru", "Ru", "Ru"], "cartesian_positions_angstrom": [[-7.88, 0.156, -15.582], [-4.983, 0.945, -15.528], [-11.478, 2.444, -15.552], [-8.629, 3.171, -15.54], [-5.783, 3.915, -15.532], [-2.171, 1.75, -15.574], [-12.233, 5.503, -15.548], [-2.904, 4.655, -15.5], [-4.729, 5.819, -14.126], [-7.597, 5.159, -14.153], [-0.365, 0.461, -14.099], [-9.626, 1.254, -14.092], [-6.794, 1.988, -14.074], [-10.47, 4.458, -13.976], [-3.998, 2.833, -13.968], [-1.144, 3.629, -13.952], [-11.432, 2.356, -12.91], [-8.662, 3.194, -12.798], [-5.948, 3.959, -12.716], [-2.163, 1.576, -12.968], [-4.915, 0.777, -12.645], [-7.805, 0.215, -12.622], [-12.369, 5.648, -12.489], [-3.099, 5.096, -12.264], [-10.34, 3.431, -11.844], [-1.517, 4.28, -11.745], [-7.441, 3.843, -11.604], [-4.46, 3.959, -11.656], [-1.585, 0.051, -10.733], [-4.643, 0.33, -10.84], [-7.662, 0.114, -10.789], [-10.637, 0.04, -10.734], [-12.141, 2.313, -10.027], [-1.468, 3.386, -10.122], [-10.576, 3.282, -10.024], [-2.943, 2.32, -9.924], [-4.511, 3.247, -9.968], [-7.557, 3.265, -9.896], [-9.082, 2.287, -9.722], [-6.041, 2.298, -9.71], [-3.092, 0.407, -9.614], [-6.126, 0.387, -9.628], [-12.19, 0.398, -9.596], [-9.14, 0.381, -9.58], [-1.518, 4.677, -8.8], [-4.585, 4.684, -8.798], [-10.629, 4.665, -8.815], [-7.592, 4.721, -8.775], [-1.5, 0.614, -8.138], [-4.518, 0.616, -8.134], [-10.646, 0.609, -8.134], [-7.604, 0.596, -8.116], [-3.04, 4.887, -7.412], [-12.164, 4.872, -7.411], [-6.067, 4.896, -7.388], [-9.11, 4.886, -7.38], [-12.148, 2.94, -7.153], [-3.047, 2.954, -7.129], [-6.084, 2.962, -7.06], [-9.107, 2.962, -7.065], [-1.523, 1.95, -6.833], [-4.562, 1.944, -6.816], [-10.629, 1.942, -6.819], [-7.595, 1.932, -6.805], [-1.52, 5.214, -6.251], [-10.645, 5.222, -6.254], [-7.589, 5.253, -6.238], [-4.546, 5.237, -6.244], [-10.636, 1.501, -5.033], [-7.598, 1.486, -5.023], [-4.556, 1.5, -5.03], [-1.518, 1.515, -5.041], [-1.519, 4.751, -4.484], [-10.634, 4.751, -4.484], [-7.596, 4.751, -4.484], [-4.557, 4.751, -4.484], [-12.153, 3.757, -4.196], [-9.115, 3.757, -4.196], [-6.076, 3.757, -4.196], [-3.038, 3.757, -4.196], [-12.153, 1.848, -3.866], [-9.115, 1.848, -3.866], [-6.076, 1.848, -3.866], [-3.038, 1.848, -3.866], [-1.519, 6.085, -3.178], [-10.634, 6.085, -3.178], [-7.596, 6.085, -3.178], [-4.557, 6.085, -3.178], [-10.634, 2.013, -2.462], [-7.596, 2.013, -2.462], [-4.557, 2.013, -2.462], [-1.519, 2.013, -2.462], [-10.634, 0.123, -1.775], [-7.596, 0.123, -1.775], [-4.557, 0.123, -1.775], [-1.519, 0.123, -1.775], [-12.153, 4.341, -1.445], [-9.115, 4.341, -1.445], [-6.076, 4.341, -1.445], [-3.038, 4.341, -1.445], [-10.634, 3.348, -1.156], [-7.596, 3.348, -1.156], [-4.557, 3.348, -1.156], [-1.519, 3.348, -1.156], [-12.153, 0.476, -0.616], [-9.115, 0.476, -0.616], [-6.076, 0.476, -0.616], [-3.038, 0.476, -0.616], [-10.634, 2.88, 0.616], [-7.596, 2.88, 0.616], [-4.557, 2.88, 0.616], [-1.519, 2.88, 0.616], [-12.153, 0.008, 1.156], [-9.115, 0.008, 1.156], [-6.076, 0.008, 1.156], [-3.038, 0.008, 1.156], [-12.153, 5.143, 1.445], [-9.115, 5.143, 1.445], [-6.076, 5.143, 1.445], [-3.038, 5.143, 1.445], [-12.153, 3.233, 1.775], [-9.115, 3.233, 1.775], [-6.076, 3.233, 1.775], [-3.038, 3.233, 1.775], [-12.153, 1.343, 2.462], [-9.115, 1.343, 2.462], [-6.076, 1.343, 2.462], [-3.038, 1.343, 2.462], [-10.634, 3.399, 3.178], [-7.596, 3.399, 3.178], [-4.557, 3.399, 3.178], [-1.519, 3.399, 3.178], [-10.634, 1.509, 3.866], [-7.596, 1.509, 3.866], [-4.557, 1.509, 3.866], [-1.519, 1.509, 3.866], [-12.153, 5.727, 4.196], [-9.115, 5.727, 4.196], [-6.076, 5.727, 4.196], [-3.038, 5.727, 4.196], [-10.634, 4.734, 4.484], [-7.596, 4.734, 4.484], [-4.557, 4.734, 4.484], [-1.519, 4.734, 4.484], [-12.154, 1.876, 5.009], [-9.108, 1.873, 5.011], [-6.073, 1.829, 5.056], [-3.043, 1.847, 5.046], [-10.605, 4.234, 6.234], [-7.569, 4.316, 6.279], [-4.58, 4.284, 6.263], [-1.547, 4.22, 6.232], [-9.118, 1.413, 6.779], [-12.145, 1.416, 6.777], [-3.03, 1.42, 6.834], [-6.074, 1.39, 6.852], [-10.635, 0.38, 7.0], [-1.505, 0.41, 7.087], [-7.611, 0.412, 7.133], [-4.538, 0.44, 7.242], [-12.151, 4.582, 7.335], [-3.057, 4.607, 7.393], [-9.077, 4.621, 7.438], [-6.085, 4.631, 7.485], [-12.182, 2.747, 8.08], [-9.068, 2.734, 8.088], [-6.058, 2.731, 8.151], [-3.098, 2.743, 8.178], [-10.644, 4.769, 8.726], [-1.522, 4.79, 8.749], [-4.537, 4.821, 8.814], [-7.588, 4.823, 8.927], [-10.58, 2.959, 9.521], [-7.526, 2.891, 9.552], [-4.52, 2.932, 9.604], [-1.457, 2.991, 9.591], [-10.654, 1.061, 9.59], [-0.069, 0.175, 9.813], [-1.647, 1.082, 9.77], [-9.139, 0.09, 9.842], [-3.156, 0.071, 10.039], [-7.552, 0.972, 9.992], [-4.669, 1.077, 10.382], [-7.746, 5.829, 10.651], [-9.071, 3.246, 10.655], [-6.022, 3.341, 10.685], [-12.049, 3.087, 10.735], [-2.879, 3.19, 10.899], [-1.649, 5.668, 11.5], [-10.916, 5.709, 11.57], [-4.512, 5.31, 11.639], [-2.955, 4.694, 12.311], [-5.868, 4.139, 12.32], [-5.108, 1.382, 12.515], [-8.898, 3.398, 12.449], [-11.791, 2.822, 12.54], [-8.227, 0.54, 12.63], [-2.43, 2.18, 12.628], [-12.408, 5.814, 12.639], [-7.76, 5.45, 13.313], [-3.372, 0.082, 13.743], [-7.021, 2.385, 13.801], [-0.603, 0.88, 13.855], [-10.617, 4.647, 13.955], [-9.952, 1.671, 13.945], [-4.213, 3.172, 14.018], [-1.331, 3.926, 14.035], [-6.06, 4.359, 15.258], [-5.245, 1.16, 15.278], [-8.803, 3.506, 15.326], [-8.084, 0.538, 15.336], [-3.181, 5.153, 15.327], [-2.403, 1.915, 15.379], [-12.457, 5.882, 15.389], [-11.706, 2.744, 15.41], [-1.49, 3.899, 16.812], [-0.535, 0.88, 16.808], [-3.453, 0.085, 16.748], [-7.833, 5.448, 16.66], [-10.674, 4.681, 16.744], [-4.21, 3.167, 17.048], [-7.015, 2.4, 16.805], [-9.899, 1.632, 17.036], [-11.824, 2.903, 18.266], [-12.509, 5.663, 18.269], [-3.134, 5.238, 18.277], [-6.127, 4.441, 18.237], [-8.83, 3.698, 18.242], [-2.303, 1.879, 18.278], [-5.3, 1.069, 18.234], [-8.007, 0.353, 18.246], [-1.445, 3.894, 19.758], [-0.507, 0.868, 19.744], [-3.439, 0.097, 19.764], [-7.826, 5.459, 19.787], [-10.677, 4.687, 19.768], [-4.233, 3.138, 19.484], [-7.077, 2.401, 19.66], [-9.923, 1.62, 19.505]]}}], "notes_on_the_results": {"notes": ["in cell 2 the two interfaces together hold much more O than the semiconductor's formula gives, as the search could add and remove atoms; a real contact with less O to draw on could have another barrier", "at electron barriers under 0.31 eV the Fermi level is inside r²SCAN's own conduction band, whose electrons may hold the barrier up", "a negative interface energy may mean that the two crystals gain by reacting, or may come from where a free chemical potential was put in its range. The barrier is that of the arrangements found, and another search could give a different one", "the search could add or remove atoms at the chemical potentials given, as if from a reservoir, and the interface energy includes what that gained; had the two crystals been their only source, with pure elements left over, the same cells would give 1.09 J/m², or less if those elements reacted in turn", "the valence edge is the highest level on the k-mesh, without spin–orbit coupling, so the gap and the hole barrier may be a little over this method's converged values"]}, "run_times": ["structure search with the learned potential PET-MAD, 6 runs (232 to 249 atoms): 1,064 to 1,244 s each on 16 vCPUs (AMD EPYC, Intel Xeon).", "r²SCAN relaxation, 2 runs (232 to 239 atoms): 673 to 1,045 s each on 16 vCPUs (Intel Xeon).", "r²SCAN single point (232 atoms): 1,475 s on 16 vCPUs (Intel Xeon).", "r²SCAN single point (239 atoms): 325 s on 16 vCPUs (Intel Xeon)."]}